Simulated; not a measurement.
{"formula": "LuOs2", "space_group": "P6_3/mmc", "property": "Mössbauer parameters", "of": {"nucleus": "189Os"}, "method": {"name": "r²SCAN", "program": "dft", "known_error": "These runs use's own PAW data, which differ from the ground state's."}, "notes": ["The parameters are for atoms at rest. Velocities are for the γ ray of 36.2 keV. The coupling is eQVzz, for the ground level's tabulated quadrupole moment Q of +860 mb (Stone, IAEA, INDC(NDS)-0833, 2021). A site's number counts its element's sites in the structure's order.", "The isomer shift is against a source of ¹⁸⁹Ir, from the density at the nucleus by a straight line that is fitted to the measured shifts of 5 sites. So few sites, none of them in an alloy, make the known error itself unsure, and three of them are complex ions, which we calculated in salts of our own choice. We haven't compared this nucleus's calculated couplings with measured ones.", "Spin–orbit coupling is left out, which can move the gradients at and beside Lu and Os. In our tests it moved some heavy elements' by next to nothing, and Bi's in Bi₂Se₃ by over half."], "structure": {"cell": {"a": 5.25, "c": 8.688}, "sites": [["Lu", "4f", "1/3", "2/3", 0.0659], ["Os", "2a", 0, 0, 0], ["Os", "6h", 0.8271, 0.6542, 0.25]], "relaxed_in": "r²SCAN", "starting_structure": "a calculated one from the Materials Project"}, "values": {"sites": {"Os1": {"isomer_shift_mm_per_s": -1.03, "quadrupole_coupling_mm_per_s": -14.44, "Vzz_1e21_V_per_m2": -20.3, "asymmetry": 0, "Vzz_axis": "along c"}, "Os2": {"isomer_shift_mm_per_s": -1.56, "quadrupole_coupling_mm_per_s": -9.5, "Vzz_1e21_V_per_m2": -13.3, "asymmetry": 0.37, "Vzz_axis": "at right angles to c"}}, "mean_isomer_shift_mm_per_s": -1.43}, "ground_state": {"method": "r²SCAN", "program": "dft", "energy_above_hull_meV_per_atom": 0, "magnetic_order": "none"}, "notes_on_the_results": {"notes": ["At Os2, a coarser mesh of k-points changes the quadrupole coupling by 0.65 mm/s.", "By Löwdin's projections in the DFT code, Os1's d orbitals hold 6.95 electrons, and dxy + dx²−y² − (dxz + dyz)/2 − dz² is +0.18, with z along the axis of Vzz; Os2's d orbitals hold 6.92 electrons, and dxy + dx²−y² − (dxz + dyz)/2 − dz² is +0.21, with z along the axis of Vzz. These counts move charge from anions to cations, so they compare only between sites with like neighbours, and to about 0.03 electron. A positive imbalance makes Vzz more positive, but uneven p orbitals, which aren't counted, often outweigh it."]}, "run_times": {"this_property": ["r²SCAN single point with electric field gradients (12 atoms, 1,152 k-points): 63 s on 4 vCPUs (Intel Xeon).", "r²SCAN single point with electric field gradients on a coarser k-mesh as a check (12 atoms, 600 k-points): 31 s on 4 vCPUs (AMD EPYC).", "r²SCAN single point (12 atoms, 600 k-points): 46 s on 4 vCPUs (AMD EPYC).", "Together these used 9.3 vCPU-minutes."]}}